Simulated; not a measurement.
{"formula": "C4H4Li2O6", "space_group": "P2_1/c", "property": "orbital make-up of the electronic states", "method": {"name": "r²SCAN+rVV10, with Löwdin's projections of the states", "program": "our DFT code", "known_error": "In our tests on 61 crystals, our DFT code and VASP agreed within 0.05 eV on a centre and 1 point on a share nine times in ten, but another choice of orbitals often changes a share by 10 to 60% of itself, and typically moves a centre by 0.1 eV, or by 0.3 for an early metal's d and 0.7 for a metal's p."}, "notes": ["Our DFT code projects the states on free atoms' orbitals, made orthogonal by Löwdin's method, and our own script averages over energy, so counts and shares are approximate.", "A shell's centre is the mean energy of the middle 80% of its filled states, over all its element's atoms, and its marks are the means around their 10% and 90% points. Its count includes its share of the bonds, so a formally empty shell has one too.", "Energies are from the valence-band top, and states are counted down to −12 eV. A shell may have gaps between its marks, so its centre is a mean and needn't be a level. Weight in a distant band can pull a mark far out, and the centre too.", "The shares of the highest filled and the lowest empty state are means over any states that are degenerate with them. Those within 0.3 eV can differ, since a flatter band nearby can outweigh that state.", "The rest of the states lies in shells that aren't named, such as most elements' outer s, or in no orbital, as between the atoms. Most metals' empty p shells aren't projected on, so their neighbours' counts and shares take in part of that weight.", "The remaining notes are on the crystal's structure and ground state.", "The gap in r²SCAN+rVV10 is typically 20 to 30% too narrow, by our tests."], "caution": "Some of these results are doubtful; see the notes after them.", "values": {"filled_shells": {"H 1s": {"electrons_per_atom": 0.5, "centre_eV": -5.85, "lower_mark_eV": -10.3, "upper_mark_eV": -2.2}, "C 2p": {"electrons_per_atom": 2.2, "centre_eV": -5.81, "lower_mark_eV": -9.7, "upper_mark_eV": -1.7}, "O 2p": {"electrons_per_atom": 4.8, "centre_eV": -3.44, "lower_mark_eV": -7.6, "upper_mark_eV": -0.8}}, "shares_within_0.3_eV_of_the_valence_band_top_percent": {"O 2p": 73, "C 2p": 20, "the rest": 6}, "shares_within_0.3_eV_of_the_conduction_band_bottom_percent": {"C 2p": 54, "O 2p": 35, "H 1s": 1, "the rest": 11}, "shares_of_the_highest_filled_state_percent": {"O 2p": 73, "C 2p": 21, "the rest": 5}, "shares_of_the_lowest_empty_state_percent": {"C 2p": 54, "O 2p": 33, "H 1s": 1, "the rest": 12}}, "structure": {"cell": {"a": 6.453, "b": 4.979, "c": 8.783, "beta": 95.48}, "sites": [["Li", "4e", 0.1264, 0.1576, 0.2645], ["H", "4e", 0.3069, 0.1595, 0.5464], ["H", "4e", 0.4531, 0.6867, 0.6308], ["C", "4e", 0.2404, 0.6653, 0.4274], ["C", "4e", 0.4048, 0.5382, 0.5426], ["O", "4e", 0.125, 0.5123, 0.3426], ["O", "4e", 0.233, 0.5826, 0.9204], ["O", "4e", 0.3306, 0.1876, 0.1181]], "relaxed_in": "r²SCAN+rVV10", "starting_structure": "a measured one from the Crystallography Open Database"}, "ground_state": {"method": "r²SCAN+rVV10", "program": "our DFT code", "energy_above_hull_meV_per_atom": 124, "magnetic_order": "none"}, "notes_on_the_results": {"notes": ["What a shell has below the lowest energy that is counted, as in the 2s bands of N, O and F, is left out, so its count can be short. That limit may run through a band here, so the marks and centres of H 1s may depend on it."]}, "run_times": {"this_property": ["Our DFT code, r²SCAN+rVV10 single point with density of states (32 atoms, 60 k-points, 693-point k-mesh for the density of states): 33 s on 16 vCPUs (AMD EPYC)."]}}